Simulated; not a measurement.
{"property": "binding of a point defect to a dislocation", "host": "AlN", "host_structure": "wurtzite", "dislocation": "threading edge (a-type) dislocation", "burgers_vector": "1/3⟨11-20⟩, 3.11 Å long", "line": "[0001]", "glide_plane": "{1-100}", "form": "4 ring (rings as seen along the line)", "defect": "Zn in place of Al", "series": ["Substitutes for Al, and its vacancy, at the threading edge (a-type) dislocation (4 ring) in AlN, by defect", "Zn in place of Al at the dislocations of AlN, by dislocation"], "definition": "The defect's energy in the perfect crystal less that at its best place found at the core, each over the same cell without it, so that a positive value means attraction. The defect is defined by the atoms added and removed, and may take any shape. The main value has the Fermi level at the middle of each method's own gap, and on each side the charge that HSE06 makes stable there, among those found. The cores' own bands keep their filling.", "cell": "A periodic cell of 680 atoms, 10.0 Å long along the line, has two straight dislocations of opposite sign. Each lies 18 Å from the nearest other, and the cell was strained to cancel its mean stress, except along the line. One dislocation takes the defect.", "method": "Plane-wave PAW DFT in our DFT code, at 0 K, with no vibrations or spin–orbit coupling. Every run has a cutoff of 330 eV (the middle of its fade, and below the program's default for many elements) and Gaussian smearing of 0.01 eV. r²SCAN relaxed the structures, at its own lattice. The values in HSE06 and a dielectric-dependent r²SCAN hybrid (23.6% exact exchange, which is 1/ε∞ in r²SCAN) are single points on those. Each supercell's energy follows our DFT code's search for lower electronic states, magnetic ones included. The reference is a perfect supercell of 672 atoms with the same length along the line. Forces are under 0.02 eV/Å, at the k-point (¼, ¼, ¼). Charged cells have Kumagai and Oba's correction, with r²SCAN's static permittivity (a mean of 8.2), and the two cells are aligned by the potential at the atoms farthest from the cores. A charge counts only where our own test finds its carriers bound to the defect, and not spread through the cell or along a core. A carrier that only a hybrid's own relaxation would trap is missed.", "search": "At the core the learned potential PET-MAD made 63 relaxations, from unlike sites and from random leaps. At each charge of the main search another learned potential relaxed 42 starts. DFT relaxed 13 structures: the lowest of those and some sites picked for their strain or bonding, and at other charges its own lowest and some with a bond opened. The perfect crystal was searched likewise, with 7 in DFT.", "known_errors": "This kind of calculation missed its small check against measurements. In Si, r²SCAN binds neutral O 44% and neutral B 90% more strongly than measured, and neutral Au 53% more weakly, though measurements average over sites. A weaker check of sites, mostly against images of nitride alloys, passed with 9 of 10: in eight cases in GaN, AlN and diamond (four from one experiment) r²SCAN puts the solute on the observed side of the core, as its size alone would, and in GaN it picks the dislocation that gathers more Al, but not the one that gathers more Mg. Binding energies in other hosts, and the charge levels, are unchecked. In 15 repeats, a cell with 1.8 times the atoms changed r²SCAN's binding by 0.025 eV (3%) on average, and by up to 0.08 eV (20%) for a charged dopant in GaAs. In 5, a longer line changed it by 0.016 eV (1%) on average. In 29 random cases, two searches from different seeds, one twice as wide and neither with exchanges of atoms, gave main values within 0.05 eV in 25. For a vacancy and an interstitial in SiC they differed by 0.6 and 0.7 eV (19 and 66%). In 6 cases the energy at some charge differed by over 0.1 eV, so the other charges and the levels are less sure. On 67 bindings in 14 semiconductors, r²SCAN in VASP differed by 0.024 eV (2%) on average, and at most by 0.18 eV (43%), for Cu in InP. That leaves out five in which VASP ended in another spin state, and those in which it gave no value. In 58 tests of r²SCAN, PBEsol and RPBE on small cells, these settings gave forces within 0.5% of those at 600 eV with the default cores.", "doubts": ["Some of these results are doubtful; see the notes after them."], "charge": {"at_the_core": -1, "in_the_perfect_crystal": -1}, "binding_energy_eV": {"r²SCAN": 1.18, "HSE06": 1.17, "dielectric-dependent r²SCAN hybrid": 1.11}, "agreement": "All find attraction. They span 0.07 eV, or 6% of their mean size.", "by_charge": {"+3": {"r²SCAN at the core": "not calculated", "r²SCAN in the perfect crystal": "leaves holes in a band"}, "+1": {"r²SCAN at the core": "leaves holes in a band", "r²SCAN in the perfect crystal": "4 N at 1.95–2.09 Å, 1.9 μB, and metastable, as freeing carriers to a band gains 0.12 eV"}, "0": {"r²SCAN at the core": "3 N at 1.96–1.97 Å, 1.0 μB", "r²SCAN in the perfect crystal": "4 N at 1.98–2.12 Å, 1.0 μB", "binding_eV": {"r²SCAN": 1.83, "HSE06": 2.02}}, "−1": {"r²SCAN at the core": "3 N at 1.96–2.02 Å, 0.0 μB", "r²SCAN in the perfect crystal": "4 N at 2.02 Å, 0.0 μB", "binding_eV": {"r²SCAN": 1.18, "HSE06": 1.17}}}, "charge_levels": {"about": "Transitions between the charges that count, in eV above the perfect crystal's valence edge, so with no shallow, hydrogen-like ones. HSE06 has only the charges that r²SCAN makes stable, or nearly so, in or near its gap, at the core or in the crystal. The core's are given only within the window in which the clean core stays neutral, as judged by the clean array's bands and by opening a bond to trap two carriers, with like trials of one. Here it's narrowed by a deeper trap, which separate runs found by relaxing a guest's charged form without the guest.", "r²SCAN": {"crystal's_gap": 4.91, "in_the_perfect_crystal": {"0/−1": 0.56}, "window": [0.56, 3.09], "at_the_core": {"0/−1": 1.2}, "binding_eV_with_the_Fermi_level_at_the_window's_ends": [1.83, 1.18]}, "HSE06": {"crystal's_gap": 5.59, "in_the_perfect_crystal": {"+1/0": 0.0, "0/−1": 0.88}, "window": [0.63, 3.72], "at_the_core": {"0/−1": 1.73}, "binding_eV_with_the_Fermi_level_at_the_window's_ends": [2.02, 1.17]}}, "by_place": {"about": "r²SCAN's binding at each unlike place that it relaxed, with the charge −1 there and in the perfect crystal. ", "columns": ["x from the core's middle (Å)", "y", "the clean site's volume (% over the crystal's)", "nearest atoms", "binding (eV)"], "rows": [[-2.2, 1.6, 12.4, "3 N at 1.96–2.02 Å", 1.18], [1.4, -1.5, -0.8, "3 N at 1.92–1.95 Å", 0.88], [0.0, 0.3, 8.5, "5 N + 1 Al at 2.22–2.75 Å", 0.86], [13.2, -0.7, -1.1, "4 N at 2.01–2.02 Å", -0.03, "between the dislocations"], [0.0, -2.5, -8.9, "4 N at 1.92–2.00 Å", -0.22]]}, "structures_in_r²SCAN": {"about": "Of the main states. Atoms are given in Å from the guest, with z along the line, and at the core y normal to {1-100}. The crystal's nearest neighbours are 1.89 Å apart. A Löwdin charge depends on its basis, and suits only a comparison of the two places.", "clean_core": {"period_ang": 4.98, "in_4.98_ang_of_line": {"rings_of_3_4_5_or_7_atoms": {"4": 2}, "atoms_without_their_four_usual_neighbours": {"Al bonded to 5 N": 1, "N bonded to 5 Al": 1}}, "shortest_and_longest_bonds_ang": {"Al–N": [1.82, 2.23]}, "least_and_greatest_bond_angle_deg": [71, 149]}, "at_the_core": {"ang_from_the_core's_middle": 2.8, "side": "away from the extra half-plane (stretched)", "clean_site's_Voronoi_volume_percent_over_the_crystal's": 12.4, "clean_site's_neighbours": {"N": 4}, "electron's_potential_energy_at_the_clean_site_over_the_far_atoms'_eV": -0.94, "nearest_atoms": "3 N at 1.96–2.02 Å", "ang_off_its_site": 0.45, "host_atoms_that_moved_over_0.3_bonds": 0, "Lowdin_charge_e": 1.45, "moment_added_to_the_cell_muB": 0.0, "charge_correction_eV": 0.06, "atoms": ["Zn 0.00 0.00 0.00", "N 0.22 -0.15 1.94", "N 0.41 1.80 -0.75", "N -1.63 -0.91 -0.77", "Al 0.42 1.63 2.34", "Al -1.48 -0.87 2.32", "Al -1.22 2.63 -0.16", "Al -3.08 0.10 -0.15", "Al 1.08 -2.91 -0.16", "Al 0.38 1.64 -2.64", "N 2.65 -1.52 -0.75", "Al -1.53 -0.86 -2.65", "Al 2.13 2.42 -0.16", "Al -1.88 -2.65 -0.15", "N 0.05 -0.05 -3.28", "N -1.23 2.60 1.76"]}, "in_the_perfect_crystal": {"nearest_atoms": "4 N at 2.02 Å", "ang_off_its_site": 0.01, "host_atoms_that_moved_over_0.3_bonds": 0, "Lowdin_charge_e": 1.51, "moment_added_to_the_cell_muB": 0.0, "charge_correction_eV": 0.07, "atoms": ["Zn 0.00 0.00 0.00", "N 1.65 -0.96 -0.65", "N 0.00 1.91 -0.65", "N -1.66 -0.96 -0.65", "N 0.00 0.00 2.02", "Al 1.55 -0.89 2.48", "Al -1.55 -0.89 2.48", "Al 0.00 1.79 2.48", "Al 0.00 1.79 -2.50", "Al -1.55 -0.90 -2.50", "Al 1.55 -0.90 -2.50", "Al 1.56 -2.68 -0.02", "Al 3.10 -0.01 -0.02", "Al 1.54 2.69 -0.02", "Al -3.10 -0.01 -0.02", "Al -1.56 -2.68 -0.02", "Al -1.54 2.69 -0.02", "N 0.00 0.00 -3.11"]}}, "notes_on_the_results": {"doubts": ["With the guest replaced by Al again, the dislocation relaxed up to 0.46 eV below the clean cell in r²SCAN. In every method such a fall is taken off the binding of each state whose core has changed in that way, which for the main one is 0.23 eV in r²SCAN, 0.29 eV in HSE06 and 0.58 eV in the dielectric-dependent r²SCAN hybrid. A state that is only about halfway there is unsure by the whole fall, and a level includes any difference between its two charges' falls.", "Atoms over two bonds from the defect moved by up to 0.5 Å, so the core has shifted or been rebuilt, and the value holds for one defect in each 10 Å of line."]}, "run_times": ["r²SCAN relaxation of the host alone in the dipole's cell, with a search for lower electronic states, in our DFT code (680 atoms): 462 s on 16 vCPUs (AMD EPYC).", "a search of a defect's sites and shapes, with the learned potential PET-MAD, 2 runs (672 to 680 atoms): 273 to 283 s each on 16 vCPUs (AMD EPYC, Intel Xeon).", "r²SCAN relaxation of the defect in the dipole's cell, with a search for lower electronic states, in our DFT code, 13 runs (680 atoms): 23 to 196 s each on one H100.", "relaxations with a learned potential, and not DFT, 7 runs (672 to 680 atoms): 4 to 13 s each on one shared H100.", "r²SCAN relaxation of the host after the guest has left, in the dipole's cell, with a search for lower electronic states, in our DFT code, 3 runs (680 atoms): 25 to 27 s each on one H100.", "HSE06 single point of the defect in the dipole's cell, with a search for lower electronic states, in our DFT code, 2 runs (680 atoms): 44 to 54 s each on one H100.", "HSE06 single point of the host alone in the dipole's cell, with a search for lower electronic states, in our DFT code (680 atoms): 38 s on one H200.", "HSE06 single point of the host after the guest has left, in the dipole's cell, with a search for lower electronic states, in our DFT code (680 atoms): 40 s on one H100.", "r²SCAN relaxation of carriers that the clean core traps, in the dipole's cell, with a search for lower electronic states, in our DFT code, 4 runs (680 atoms): 784 to 5,592 s each on 16 vCPUs (AMD EPYC, Intel Xeon).", "r²SCAN relaxation of the host after the guest has left, in the dipole's cell, with a search for lower electronic states, in our DFT code (680 atoms): 2,333 s on 16 vCPUs (Intel Xeon).", "HSE06 single point of carriers that the clean core traps, in the dipole's cell, with a search for lower electronic states, in our DFT code (680 atoms): 1,411 s on 32 vCPUs (Intel Xeon).", "HSE06 single point of the host after the guest has left, in the dipole's cell, with a search for lower electronic states, in our DFT code (680 atoms): 1,830 s on 32 vCPUs (Intel Xeon).", "dielectric-dependent r²SCAN hybrid single point of the defect in the dipole's cell, with a search for lower electronic states, in our DFT code (680 atoms): 55 s on one H100.", "dielectric-dependent r²SCAN hybrid single point of the host alone in the dipole's cell, with a search for lower electronic states, in our DFT code (680 atoms): 60 s on one H200.", "dielectric-dependent r²SCAN hybrid single point of the host after the guest has left, in the dipole's cell, with a search for lower electronic states, in our DFT code (680 atoms): 55 s on one H100.", "r²SCAN relaxation of the host alone in the perfect supercell, with a search for lower electronic states, in our DFT code (672 atoms): 371 s on 16 vCPUs (AMD EPYC).", "r²SCAN relaxation of the defect in the perfect supercell, with a search for lower electronic states, in our DFT code, 7 runs (672 atoms): 23 to 165 s each on one H100.", "HSE06 single point of the defect in the perfect supercell, with a search for lower electronic states, in our DFT code, 3 runs (672 atoms): 41 to 71 s each on one H100.", "HSE06 single point of the host alone in the perfect supercell, with a search for lower electronic states, in our DFT code (672 atoms): 45 s on one H200.", "dielectric-dependent r²SCAN hybrid single point of the defect in the perfect supercell, with a search for lower electronic states, in our DFT code (672 atoms): 61 s on one H100.", "dielectric-dependent r²SCAN hybrid single point of the host alone in the perfect supercell, with a search for lower electronic states, in our DFT code (672 atoms): 54 s on one H200."]}